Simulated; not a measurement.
{"formula": "Fe2Pd3Pt", "space_group": "Cmmm", "property": "magnetic ground state among collinear orders", "method": {"name": "r²SCAN", "program": "dft", "known_error": "On metals of V to Ni other than oxides and halides in our tests, it told rightly whether a magnet has a net moment or is an antiferromagnet in 82 of 96, made strong magnets' net moments 14% too large on average, and gave moments to 13 of 22 that have no magnetic order. Its competing phases and elements may have used any of our builds. Put on one zero, their energies agreed within 0.13 meV per atom in nine of ten, but about one magnetic run in fifty ended in another state."}, "notes": ["The moments are spins alone, and a site's is that within a sphere whose radius is about 0.4 of its atom's shortest bond.", "A label such as Pd1 counts that element's sites, in the structure's order.", "The values with spin–orbit coupling rest on a further run, with no atom moved and the spins started along c. All the others leave it out.", "Moments that are too large can reverse the polarisation's sign, as they do in iron.", "r²SCAN puts the magnetic metals Cr, Fe and Co too low in energy beside many of their compounds, so one that has been made can seem unstable, most of all where that element is among its competing phases.", "In our tests r²SCAN made most magnetic metals' net moments too large, a few by over half. A weak moment can be several times too large, and even a large one may not be real."], "caution": "Some of these results are doubtful; see the notes after them.", "values": {"magnetic_order": "ferromagnetic", "kind_of_order_is_decided_in_this_method": true, "net_moment_μB_per_formula_unit": 7.91, "magnetisation_T": 1.08, "site_moments_μB": {"Fe": 3.4, "Pd1": 0.35, "Pd2": 0.34, "Pt": 0.36}, "spin_polarisation_at_fermi_level_percent": -53, "with_spin_orbit": {"sizes_of_spin_moments_μB": {"Fe": 3.41, "Pd": 0.35, "Pt": 0.36}, "net_spin_moment_μB_per_formula_unit": 7.95}, "without_it_on_the_same_k_points": {"sizes_of_spin_moments_μB": {"Fe": 3.41, "Pd": 0.36, "Pt": 0.37}, "net_spin_moment_μB_per_formula_unit": 7.99}, "list_of_orders": [{"order": "parallel spins", "energy_meV_per_magnetic_atom": 0}, {"order": "spins opposed in none of the Fe–Fe pairs at 2.72 Å, all at 3.82 Å and none at 3.86 Å", "energy_meV_per_magnetic_atom": 37}, {"order": "spins opposed in none of the Fe–Fe pairs at 2.72 Å, none at 3.82 Å and half at 3.86 Å", "energy_meV_per_magnetic_atom": 97}, {"order": "spins opposed in half of the Fe–Fe pairs at 2.72 Å, none at 3.82 Å and half at 3.86 Å", "energy_meV_per_magnetic_atom": 98}, {"order": "spins opposed in all of the Fe–Fe pairs at 2.72 Å, all at 3.82 Å and half at 3.86 Å", "energy_meV_per_magnetic_atom": 123}]}, "structure": {"cell": {"a": 3.859, "b": 11.498, "c": 3.851}, "sites": [["Fe", "4i", 0, 0.3339, 0], ["Pd", "2c", 0.5, 0, 0.5], ["Pd", "4j", 0, 0.1697, 0.5], ["Pt", "2a", 0, 0, 0]], "relaxed_in": "r²SCAN", "starting_structure": "a calculated one from the Alexandria database"}, "ground_state": {"method": "r²SCAN", "program": "dft", "energy_above_hull_meV_per_atom": 37}, "notes_on_the_results": {"notes": ["By their coarse meshes of k-points, the list's energies can be several meV off.", "The polarisation is averaged over about 0.1 eV, and is negative since it favours the minority spin.", "This is the lowest state found from 14 collinear starts. The list's distances and energies, per Fe, are from rougher runs with fewer k-points, on the structure relaxed from parallel spins. With the two compared states relaxed and with the full k-points, the best other state lies 30 meV per Fe higher. The list leaves out further states, from +110 up."]}}